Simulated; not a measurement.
{"formula": "W0.75Hf0.25Se2", "space_group": "P6_3/mmc", "property": "random alloy", "of": {"alloy": "W1-xHfxSe2", "x": 0.25}, "method": {"name": "r²SCAN+rVV10 on a special quasirandom cell of 60 atoms, at 0 K and without the entropy of mixing", "program": "The DFT code, and icet 4.0 for the arrangement", "known_error": "We have no test on such alloys, and in our tests on eight alloys of two metals, the mixing energy missed the measured or fitted one by 17 meV per atom on average, and by 48 in Cu–Au."}, "notes": ["The distances are means over each shared site's 6 nearest atoms.", "The formation energy is relative to hcp Hf, bcc W and trigonal Se.", "Our list of phases has no other structure of this formula, so none was compared."], "caution": "Some of these results are doubtful; see the notes after them.", "structure": {"cell": {"a": 3.393, "c": 13.003}, "sites": [[{"W": 0.75, "Hf": 0.25}, "2c", "1/3", "2/3", 0.25], ["Se", "4f", "1/3", "2/3", 0.6226]], "relaxed_in": "r²SCAN+rVV10", "starting_structure": "one between the relaxed WSe2 and HfSe2, both begun in the structure of WSe2, which is a measured one from the Crystallography Open Database"}, "values": {"mixing_energy_meV_per_atom": 65.4, "interaction_parameter_eV_per_shared_site": 1.046, "formation_energy_eV_per_atom": -0.731, "net_spin_moment_μB_per_atom": 0.0, "density_g_per_cm3": 8.72, "volume_Å3_per_atom": 21.6, "volume_above_vegards_law_percent": -0.8, "mean_nearest_neighbour_distances_Å": {"W–Se": 2.54, "Hf–Se": 2.64}}, "ground_state": {"method": "r²SCAN+rVV10", "program": "dft", "energy_above_hull_meV_per_atom": 116}, "notes_on_the_results": {"notes": ["The cell has no gap in r²SCAN+rVV10, so HSE06 wasn't run.", "By a learned potential, WSe2 would distort in this structure and gain 1 meV per atom. Its energy and volume leave that out, while the alloy's cell was free to distort, so the mixing energy may be too low, and the departure from Vegard's law may be the distortion's.", "By a learned potential, HfSe2 would distort in this structure and gain 3 meV per atom. Its energy and volume leave that out, while the alloy's cell was free to distort, so the mixing energy may be too low, and the departure from Vegard's law may be the distortion's.", "Among measured and predicted phases the hull is of WSe2 (P6_3/mmc) and HfSe2 (P-3m1), and lies 51 meV per atom below the end members in this structure, from which the mixing energy is taken.", "The mixing energy takes the end members on the cell's own k-points, and would be 65.3 meV per atom with them on their usual meshes. In our tests on small cells of metals, the k-points left errors of up to 4 meV per atom in the mixing energy.", "Neither end member was found to have moments, and the cell was started with parallel spins on Hf. Another cell, which was started without spin, gave a mixing energy of 65.4 meV per atom, at x = 0.25. No other start was tried, so a lower state may exist.", "The structure is the supercell's average, in WSe2's symmetry, and the atoms lie up to 0.15 Å from its sites. A learned potential took the relaxation's first steps, and DFT finished it."]}, "run_times": {"this_property": ["r²SCAN+rVV10 single point, 6 runs (6 atoms): from 5 s (72 k-points) to 12 s (98 k-points, spin-polarised) on 4 vCPUs, summing to 49 s.", "r²SCAN+rVV10 single point, 5 runs: from 22 s (6 atoms, 900 k-points) to 7.9 min (60 atoms, 45 k-points, spin-polarised) on 16 vCPUs (AMD EPYC), summing to 15 min.", "r²SCAN+rVV10 single point (60 atoms, 90 k-points, spin-polarised): 6.2 min on 32 vCPUs (AMD EPYC).", "r²SCAN+rVV10 relaxation, 5 runs (6 atoms): from 3 s (98 k-points, 2 steps) to 14 s (363 k-points, 4 steps) on 4 vCPUs, summing to 49 s.", "r²SCAN+rVV10 relaxation, 3 runs (60 atoms, 18 k-points): from 2.6 min (7 steps) to 9.0 min (spin-polarised, 7 steps) on 16 vCPUs (AMD EPYC), summing to 19 min.", "r²SCAN+rVV10 single point with band energies, 5 runs (6 atoms): from 7 s (98 k-points, bands at 70 k-points) to 13 s (243 k-points, bands at 90 k-points) on 4 vCPUs, summing to 48 s.", "r²SCAN+rVV10+SOC single point with band energies (6 atoms, 72 k-points, bands at 9 k-points): 26 s on 4 vCPUs (Intel Xeon).", "The learned potential PET-MAD, first guess at the structure, which DFT may not use (6 atoms): 14 s on 4 vCPUs (AMD EPYC).", "The learned potential PET-OMat, relaxations of the shaken end members, with the choice of their supercell (60 atoms): 2.4 min on 4 vCPUs (AMD EPYC).", "icet and the learned potential PET-OMat, search for a special quasirandom structure, and its relaxation to start DFT from (60 atoms): 74 s on 4 vCPUs (AMD EPYC).", "r²SCAN+rVV10 relaxation, unconverged (60 atoms, 18 k-points, spin-polarised, 6 steps): 11 min on 16 vCPUs (AMD EPYC).", "Together these used 16 vCPU-hours.", "Of these, the runs added for a random alloy's supercell (methods run: r²SCAN+rVV10, a learned potential) used 16 vCPU-hours.", "A calculation may also rest on runs that weren't added for it.", "Its runs, timed or not, include those on its pure end members."]}}